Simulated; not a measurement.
{"formula": "Fe2Pt3Ag", "space_group": "P4/mmm", "property": "magnetic ground state among collinear orders", "method": {"name": "r²SCAN", "program": "dft", "known_error": "On metals of V to Ni other than oxides and halides in our tests, it told rightly whether a magnet has a net moment or is an antiferromagnet in 82 of 96, made strong magnets' net moments 14% too large on average, and gave moments to 13 of 22 that have no magnetic order. Its competing phases and elements may have used any of our builds. Put on one zero, their energies agreed within 0.13 meV per atom in nine of ten, but about one magnetic run in fifty ended in another state."}, "notes": ["The moments are spins alone, and a site's is that within a sphere whose radius is about 0.4 of its atom's shortest bond.", "A label such as Pt1 counts that element's sites, in the structure's order.", "The values with spin–orbit coupling rest on a further run, with no atom moved and the spins started along c. All the others leave it out.", "Moments that are too large can reverse the polarisation's sign, as they do in iron.", "r²SCAN puts the magnetic metals Cr, Fe and Co too low in energy beside many of their compounds, so one that has been made can seem unstable, most of all where that element is among its competing phases.", "In our tests r²SCAN made most magnetic metals' net moments too large, a few by over half. A weak moment can be several times too large, and even a large one may not be real."], "caution": "Some of these results are doubtful; see the notes after them.", "values": {"magnetic_order": "ferromagnetic", "kind_of_order_is_decided_in_this_method": false, "net_moment_μB_per_formula_unit": 7.49, "magnetisation_T": 0.99, "site_moments_μB": {"Fe": 3.34, "Pt1": 0.44, "Pt2": 0.31}, "spin_polarisation_at_fermi_level_percent": -56, "with_spin_orbit": {"sizes_of_spin_moments_μB": {"Fe": 3.31, "Pt": {"from": 0.28, "to": 0.43}}, "net_spin_moment_μB_per_formula_unit": 7.37}, "without_it_on_the_same_k_points": {"sizes_of_spin_moments_μB": {"Fe": 3.32, "Pt": {"from": 0.29, "to": 0.44}}, "net_spin_moment_μB_per_formula_unit": 7.41}, "list_of_orders": [{"order": "parallel spins", "energy_meV_per_magnetic_atom": 0}, {"order": "spins opposed in none of the Fe–Fe pairs at 2.78 Å, all at 3.67 Å and none at 7.77 Å", "energy_meV_per_magnetic_atom": 2.6}, {"order": "spins opposed in none of the Fe–Fe pairs at 2.78 Å, all at 3.67 Å and all at 7.77 Å", "energy_meV_per_magnetic_atom": 9.1}, {"order": "spins opposed in none of the Fe–Fe pairs at 2.78 Å, none at 3.67 Å and all at 7.77 Å", "energy_meV_per_magnetic_atom": 13.6}, {"order": "spins opposed in all of the Fe–Fe pairs at 2.78 Å, all at 3.67 Å and all at 7.77 Å", "energy_meV_per_magnetic_atom": 26}]}, "structure": {"cell": {"a": 2.776, "c": 11.435}, "sites": [["Fe", "2g", 0, 0, 0.1605], ["Pt", "1c", 0.5, 0.5, 0], ["Pt", "2h", 0.5, 0.5, 0.3131], ["Ag", "1b", 0, 0, 0.5]], "relaxed_in": "r²SCAN", "starting_structure": "a calculated one from the Alexandria database"}, "ground_state": {"method": "r²SCAN", "program": "dft", "energy_above_hull_meV_per_atom": 18}, "notes_on_the_results": {"notes": ["By their coarse meshes of k-points, the list's energies can be several meV off.", "The polarisation is averaged over about 0.1 eV, and is negative since it favours the minority spin.", "The magnetic order is undecided, since the lowest states are too close to rank with confidence. One of them has opposed spins and no net moment, and the values are for another.", "This is the lowest state found from 16 collinear starts. The list's distances and energies, per Fe, are from rougher runs with fewer k-points, on the structure relaxed from parallel spins. With the two compared states relaxed and with the full k-points, the best other state (spins opposed in all of the pairs at 2.78 Å, all at 3.67 Å and none at 7.77 Å) lies 2.5 meV per Fe higher. The list leaves out further states, from +27 up.", "The best other state, which lay at +27 meV per Fe in the rougher runs, has relaxed into a structure that differs from the ground state's by a strain of up to 3.0% and shifts of up to 0.03 Å. A start with parallel spins that is relaxed from there reaches no clearly lower form."]}}